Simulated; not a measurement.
{"formula": "Bi2Sn3Te2S4", "space_group": "R-3m", "property": "Bader charges", "method": {"name": "r²SCAN+rVV10, with Bader's analysis of the density", "program": "our DFT code", "known_error": "In our tests on over 100 crystals, our DFT code's and VASP's mean charges of an element differed by 0.01 e in the median, and by about 0.3 e at most, in perchlorates, where our DFT code's match a calculation with all the electrons."}, "notes": ["A Bader charge is not an oxidation state: in a salt it's usually smaller, and in an alloy it also counts how the atoms share the space.", "Our own script averages the atoms' charges, and gives any maximum of the density on a bond between two like atoms of a non-metal or metalloid to those atoms.", "The values leave out spin–orbit coupling.", "The remaining notes are on the crystal's structure and ground state.", "Without spin–orbit coupling, the gap in r²SCAN+rVV10 of a compound of Pb, Bi or Po can be far wider than the real one, as it is in PbTe and Bi₂Te₃."], "values": {"mean_charges_e": {"Bi": 0.92, "Sn": 1.07, "Te": -0.44, "S": -1.04}, "mean_basin_volumes_Å3": {"Bi": 25.1, "Sn": 22.3, "Te": 39.9, "S": 26.8}}, "structure": {"cell": {"a": 4.175, "c": 60.435}, "sites": [["Bi", "6c", 0, 0, 0.4437], ["Sn", "3a", 0, 0, 0], ["Sn", "6c", 0, 0, 0.2792], ["Te", "6c", 0, 0, 0.193], ["S", "6c", 0, 0, 0.0806], ["S", "6c", 0, 0, 0.3603]], "relaxed_in": "r²SCAN+rVV10", "starting_structure": "a calculated one, made by putting other elements into a structure from the Materials Project or the Crystallography Open Database and relaxing it with the learned potential PET-OMat"}, "ground_state": {"method": "r²SCAN+rVV10", "program": "our DFT code", "energy_above_hull_meV_per_atom": 55, "magnetic_order": "none"}, "run_times": {"this_property": ["Our DFT code, r²SCAN+rVV10 single point with Bader charges (11 atoms, 169 k-points): 25 s on 4 vCPUs (AMD EPYC)."]}}